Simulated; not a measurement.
{"material": "amorphous Ag₁₁Te₈₉", "family": "infrared chalcogenide glasses", "design": {"base": "Te", "second": "Ag", "second_percent": 11, "third": null, "third_percent": 0, "fourth": null, "fourth_percent": 0}, "nominal_atomic_percent": {"Ag": 11.0, "Te": 89.0}, "method": "One cell of this glass, which learned potentials quenched from the melt and DFT then relaxed. One cell's values scatter about the glass's. The melts were cooled under a load, which was chosen to bring six trial glasses near their measured densities. So fast a quench leaves more disorder than a real glass has, and the composition may really crystallise or unmix. VASP then calculated the cells in r²SCAN+rVV10 at one k-point, without spin. A cell counts as relaxed if no force is over 0.15 eV/Å. A learned potential proposes how the ions follow a strain or a field, and directions in which it slides are pinned. That can leave one cell's modulus a fifth too high. The moduli are Voigt's averages, an upper bound. Neighbours are counted within 0.4 Å of the sum of their covalent radii but not across four-membered rings, and their means are over the atoms. The mean bond length averages each kind of bond's median. The formation energy is from the elements' crystals and molecules, whose runs had their own cutoff and k-meshes, with no correction. The electrons' responses are plain r²SCAN's. The spectrum is of independent electrons on a finer mesh, with the empty bands raised by HSE06's shift. Tauc's line is fitted where α is 100,000 to 400,000 per cm. The index is at 1550 nm, from that spectrum alone. The index leaves out the defects' absorption, below the Tauc gap or under 0.25 eV in r²SCAN. A nearly gapless cell's index can be a fifth from the others'.", "check_against_measurements": {"summary": "Against measurements on chalcogenide films and glasses, this method's mean error, and its root-mean-square error in a change, were: density 3% low and 4% (32 cases, and 1 with no value); Young's modulus 14% low and 20% (32 cases); index 7% high and 11% (18 cases); dielectric constant κ 4% high and 24% (8 cases, and 2 with no value); Tauc gap 22% low and 29% (27 cases). Over amorphous materials of all sorts, they were 1% high and 2% for 50 bond lengths, and 1% high and 13% for 53 coordination numbers. Between like materials the Tauc gap did no better than predicting no change. There were too few cases to judge dielectric constant κ. No formation energy or thermal conductivity was compared.", "properties": {"density": {"bar": "met", "least_change_taken_as_resolved": "10%"}, "Young's modulus": {"bar": "missed, with an error in a change of 20%, against a bar of 13% and 44% for predicting no change", "least_change_taken_as_resolved": "22%"}, "refractive index": {"bar": "missed, with an error in a change of 11%, against a bar of 3.5% and 22% for predicting no change", "least_change_taken_as_resolved": "13%"}, "mean bond length": {"bar": "missed, with an error in a change of 2.7% among films, against a bar of 2% and 22% for predicting no change", "least_change_taken_as_resolved": "4%"}, "mean coordination number": {"bar": "missed, with an error in a change of 13% (15% among films), against a bar of 10% and 69% for predicting no change", "least_change_taken_as_resolved": "17%"}}, "failed": {"Tauc gap, between like materials": "an error in a change of 29%, against a bar of 9% and 24% for predicting no change"}}, "atoms_in_the_cell": {"Ag": 10, "Te": 88}, "density_g_per_cm3": 6.183, "youngs_modulus_gpa": 23.121, "mean_coordination": 2.898, "mean_bond_length_angstrom": 2.884, "formation_energy_ev_per_atom": 0.097, "refractive_index": 5.812, "bulk_modulus_gpa": 22.288, "shear_modulus_gpa": 8.711, "hse06_gap_between_levels_at_gamma_ev": 0.537, "failures": ["It gave no response to a field. Its gap in r²SCAN is under 0.25 eV, which is too narrow for a finite field."], "structure_from_the_learned_potential": {"cubic_cell_side_angstrom": 14.64, "positions_angstrom": {"Ag": [[0.742, 13.809, 13.621], [9.891, 13.866, 14.546], [13.31, 7.878, 11.841], [2.989, 10.08, 2.063], [5.827, 10.364, 10.614], [9.929, 2.136, 5.817], [4.065, 5.98, 3.115], [2.446, 10.291, 11.259], [4.419, 0.881, 14.456], [3.671, 11.784, 7.105]], "Te": [[5.109, 11.616, 4.815], [11.886, 9.94, 10.388], [1.208, 5.151, 6.176], [14.156, 13.057, 1.432], [8.562, 4.218, 9.786], [4.449, 8.642, 4.17], [6.725, 1.715, 8.883], [1.928, 1.705, 3.029], [4.604, 2.186, 2.263], [7.34, 0.052, 2.894], [8.281, 8.785, 13.158], [12.828, 5.341, 8.244], [5.29, 13.744, 8.473], [0.414, 4.682, 10.161], [7.587, 7.724, 2.481], [6.147, 5.823, 10.855], [14.311, 5.247, 3.336], [1.646, 14.418, 10.528], [0.618, 11.141, 9.405], [1.991, 6.772, 14.227], [12.579, 3.0, 4.685], [12.954, 1.759, 1.526], [9.912, 3.15, 1.255], [14.171, 5.296, 12.936], [7.596, 8.311, 9.589], [7.479, 12.942, 13.568], [0.553, 9.388, 13.211], [4.26, 3.804, 11.725], [7.178, 3.779, 0.965], [9.233, 0.24, 9.078], [6.223, 7.167, 0.064], [13.866, 1.152, 10.021], [12.063, 13.678, 10.434], [6.263, 14.339, 5.51], [13.837, 11.811, 12.463], [8.424, 11.535, 3.839], [0.365, 2.463, 6.724], [0.658, 11.501, 4.986], [12.766, 13.927, 7.09], [3.723, 9.469, 8.509], [6.848, 5.162, 3.637], [10.171, 9.729, 7.935], [10.095, 13.855, 6.185], [10.179, 4.337, 3.902], [1.505, 13.387, 7.505], [1.87, 7.028, 9.663], [4.246, 12.683, 11.444], [4.833, 5.355, 8.132], [4.863, 9.751, 0.004], [4.345, 8.515, 12.193], [5.922, 8.239, 7.312], [3.3, 12.819, 3.134], [11.063, 8.661, 3.0], [12.985, 8.085, 4.964], [2.734, 1.065, 6.174], [8.888, 9.114, 5.275], [11.764, 4.017, 11.981], [11.761, 11.697, 14.393], [10.368, 0.4, 2.31], [8.641, 10.325, 1.142], [12.672, 8.304, 0.713], [3.623, 2.918, 9.168], [3.19, 12.195, 13.975], [9.979, 11.062, 12.039], [10.673, 6.275, 6.368], [10.552, 0.713, 12.308], [0.197, 10.46, 2.202], [13.857, 13.944, 4.415], [7.099, 2.553, 6.167], [3.86, 4.567, 0.701], [8.15, 5.384, 7.232], [5.437, 13.166, 1.123], [2.026, 1.564, 13.2], [11.14, 12.527, 3.771], [7.371, 12.008, 8.913], [10.793, 2.58, 8.517], [12.656, 5.553, 0.975], [1.93, 8.48, 5.394], [13.125, 1.367, 13.342], [1.124, 3.152, 0.777], [12.554, 10.447, 6.505], [3.776, 4.473, 5.493], [9.807, 6.413, 13.179], [1.61, 7.321, 2.42], [8.038, 2.707, 12.906], [6.274, 0.579, 12.337], [11.205, 6.446, 10.624], [14.442, 8.589, 8.419]]}}, "structure_relaxed_by_dft": {"cubic_cell_side_angstrom": 14.896, "positions_angstrom": {"Ag": [[0.831, 13.986, 13.817], [10.147, 14.073, 14.659], [13.827, 8.093, 12.874], [3.297, 10.44, 2.101], [5.751, 10.506, 10.855], [10.096, 2.155, 5.979], [4.053, 6.26, 3.139], [2.315, 10.59, 11.544], [4.562, 1.046, 14.781], [3.71, 11.968, 7.175]], "Te": [[5.252, 11.825, 4.912], [12.37, 9.144, 10.785], [1.182, 5.284, 6.245], [14.386, 13.343, 1.347], [8.646, 4.194, 10.141], [4.416, 8.942, 4.301], [6.914, 1.593, 9.138], [2.025, 1.75, 3.157], [4.697, 2.179, 2.438], [7.468, 0.334, 2.933], [8.453, 9.137, 13.339], [12.682, 5.266, 8.292], [5.545, 13.976, 8.505], [0.172, 4.778, 10.396], [7.92, 7.86, 2.363], [6.278, 5.825, 11.214], [14.589, 5.317, 3.392], [1.484, 14.404, 10.405], [0.599, 11.119, 9.464], [2.023, 6.679, 14.437], [12.865, 3.107, 4.552], [13.113, 1.695, 1.409], [9.979, 3.241, 1.263], [14.344, 5.403, 13.211], [7.601, 8.64, 9.869], [7.655, 13.311, 13.639], [0.706, 9.955, 13.87], [4.52, 3.806, 12.082], [7.305, 4.011, 1.095], [9.471, 0.138, 9.197], [6.316, 7.42, 0.119], [14.036, 0.986, 10.133], [12.312, 13.708, 10.531], [6.774, 14.529, 5.593], [14.058, 12.028, 12.609], [8.676, 11.797, 3.778], [0.337, 2.562, 6.689], [0.622, 11.515, 4.915], [13.085, 14.414, 7.013], [3.658, 9.63, 8.618], [6.856, 5.326, 3.487], [10.268, 10.222, 7.742], [10.396, 14.174, 6.198], [10.339, 4.306, 4.071], [1.701, 13.824, 7.586], [1.781, 6.955, 9.74], [4.411, 12.817, 11.546], [4.863, 5.421, 8.494], [4.974, 9.948, 14.83], [4.266, 8.753, 12.377], [5.898, 8.236, 7.631], [3.638, 13.206, 3.169], [11.35, 8.905, 3.103], [13.128, 8.181, 5.166], [2.86, 1.291, 6.486], [8.895, 9.478, 5.469], [11.837, 4.189, 12.371], [12.084, 11.975, 14.655], [10.361, 0.388, 2.262], [8.876, 10.557, 1.163], [12.888, 8.269, 0.89], [3.862, 2.806, 9.525], [3.422, 12.484, 14.099], [10.497, 10.89, 12.269], [10.575, 6.245, 6.527], [10.683, 0.591, 12.198], [0.493, 10.771, 2.06], [14.097, 14.148, 4.414], [7.215, 2.488, 6.405], [3.711, 4.714, 0.778], [8.101, 5.376, 7.414], [5.659, 13.421, 0.985], [2.099, 1.503, 13.54], [11.45, 12.839, 3.757], [7.326, 11.915, 9.112], [11.023, 2.614, 8.691], [12.792, 5.521, 1.105], [1.796, 8.636, 5.256], [13.037, 1.679, 13.498], [1.164, 3.031, 0.829], [12.784, 10.633, 6.492], [3.823, 4.764, 5.744], [9.97, 6.74, 13.399], [1.573, 7.587, 2.451], [8.583, 2.733, 12.979], [6.498, 0.81, 12.662], [10.8, 6.606, 10.705], [14.617, 8.528, 8.652]]}}, "run_times": ["melt and quench on the learned potential PET-MAD-S 1.6 (with VASP's single points, to correct its pressure), 6 runs (97 to 104 atoms): 3,930 to 8,994 s each on 4 vCPUs (AMD EPYC).", "r²SCAN+rVV10 relaxation in VASP, 6 runs (97 to 104 atoms): 913 to 2,766 s each on 16 vCPUs (AMD EPYC, Intel Xeon).", "a step, with no result, 4 runs: 108 to 148 s each on 16 vCPUs (AMD EPYC, Intel Xeon).", "r²SCAN+rVV10 elastic constants in VASP, 6 runs (97 to 104 atoms): 1,343 to 3,083 s each on 16 vCPUs (AMD EPYC, Intel Xeon).", "HSE06 levels in VASP, 4 runs (97 to 104 atoms): 203 to 461 s each on 16 vCPUs (AMD EPYC, Intel Xeon).", "r²SCAN optical spectrum in VASP, 4 runs (97 to 104 atoms): 929 to 1,121 s each on 16 vCPUs (AMD EPYC)."]}